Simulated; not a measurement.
{"formula": "Cd4Al6O12S", "space_group": "I-43m", "property": "Pockels effect", "method": {"name": "r²SCAN perturbation theory for χ⁽²⁾, the Raman tensors, the Born charges and the vibrations at Γ, in a clamped cell at 0 K and at low optical frequency", "program": "The DFT code, with our own scripts for combining those by Veithen, Gonze and Ghosez's formula", "known_error": "In our tests on ten bulk crystals with gaps over 1.5 eV in r²SCAN, a main entry was typically 16% from the measured one and 0.6 to 1.3 times it, but three or four times off against films of AlN and GaN, and other entries were rougher."}, "notes": ["r is in Voigt's notation, with x, y and z along a, b and c. Symmetry gives the entries that aren't listed, and all change sign in the inverted crystal.", "Each largest value is over all polarisations of the light and directions of the field. The field's sense, which isn't given, is the one that makes r positive, and its parts' signs follow that.", "A field E changes the refractive index n by −n³rE/2.", "A direction in square brackets is a lattice vector's.", "The remaining notes are on the crystal's structure and ground state.", "The gap in r²SCAN is typically 20 to 30% too narrow, by our tests."], "structure": {"cell": {"a": 8.843}, "sites": [["Cd", "8c", 0.1659, 0.1659, 0.1659], ["Al", "12d", 0.25, 0.5, 0], ["O", "24g", 0.1404, 0.1404, 0.4126], ["S", "2a", 0, 0, 0]], "relaxed_in": "r²SCAN", "starting_structure": "a calculated one from the Materials Project"}, "values": {"largest_r_pm_per_V": 2.16, "largest_n3r_pm_per_V": 11.6, "largest_n3r_over_the_permittivity_along_the_field_pm_per_V": 1.74, "of_the_largest_r": {"light_polarised": "along [111]", "field": "along [111]", "electrons_part_pm_per_V": 0.39, "ions_part_pm_per_V": 1.76, "clamped_permittivity_along_the_field": 6.66, "vibrations_that_give_most": [{"frequency_cm-1": 121, "part_pm_per_V": 1.1, "kinetic_energy": "54% on O, 26% on Cd and 20% on Al"}, {"frequency_cm-1": 197, "part_pm_per_V": 0.21, "kinetic_energy": "76% on O and 14% on Cd"}]}, "r_pm_per_V": {"r41": 1.87}, "electrons_parts_pm_per_V": {"r41": 0.34}, "ions_parts_pm_per_V": {"r41": 1.52}, "refractive_index": 1.753}, "ground_state": {"method": "r²SCAN", "program": "dft", "energy_above_hull_meV_per_atom": 0, "magnetic_order": "none"}, "notes_on_the_results": {"notes": ["The electrons' response keeps r²SCAN's own gap, which is about 3.4 eV on its k-mesh, though a mesh can miss the band edges. The cell is clamped, as above its acoustic resonances, so the part that a piezoelectric strain adds is left out.", "The product n³r is largest for about the same light and field as r.", "The ratio of n³r to the clamped permittivity along the field is largest for about the same light and field as r."]}, "run_times": {"this_property": ["r²SCAN DFPT Raman tensors and χ⁽²⁾ with their ground state (23 atoms, 2×2×2 k-mesh, 3×3×3 k-mesh for the density and further k-points of its own for the field's response): 44 s on 16 vCPUs (AMD EPYC).", "r²SCAN DFPT Γ-point phonons, permittivity and Born charges with their ground state (23 atoms, 3×3×3 k-mesh, further k-points of its own for the field's response): 44 s on 16 vCPUs (AMD EPYC).", "Together these used 23 vCPU-minutes."]}}